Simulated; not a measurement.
{"formula": "WPt12Sn3", "space_group": "P4/mmm", "property": "magnetic ground state among collinear orders", "method": {"name": "r²SCAN", "program": "dft", "known_error": "On metals with no moment on V to Ni or in an f shell in our tests, it told rightly whether a magnet has a net moment or is an antiferromagnet in 4 of 7, gave moments to 7 of 18 that have no magnetic order, and made weak magnets' moments several times too large. Its competing phases and elements may have used any of our builds. Put on one zero, their energies agreed within 0.13 meV per atom in nine of ten, but about one magnetic run in fifty ended in another state."}, "notes": ["The moments are spins alone, and a site's is that within a sphere whose radius is about 0.4 of its atom's shortest bond.", "A label such as Pt4 counts that element's sites, in the structure's order.", "The polarisation is averaged over about 0.1 eV.", "r²SCAN can give a metal moments that are too large, or that the real one lacks, and can choose the wrong order."], "caution": "Some of these results are doubtful; see the notes after them.", "values": {"magnetic_order": "ferromagnetic", "kind_of_order_is_decided_in_this_method": false, "net_moment_μB_per_formula_unit": 0.99, "magnetisation_T": 0.045, "site_moments_μB": {"W": 0.63, "Pt4": 0.04}, "spin_polarisation_at_fermi_level_percent": 26, "list_of_orders": [{"order": "parallel spins", "energy_meV_per_magnetic_atom": 0}, {"order": "spins opposed in none of the W–W pairs at 4.00 Å and all at 16.13 Å", "energy_meV_per_magnetic_atom": 0.3}, {"order": "spins opposed in 1/4 of the W–W pairs at 4.00 Å and none at 16.13 Å", "energy_meV_per_magnetic_atom": 0.6}, {"order": "spins opposed in all of the W–W pairs at 4.00 Å and none at 16.13 Å (0.5 μB on W)", "energy_meV_per_magnetic_atom": 21}]}, "structure": {"cell": {"a": 3.996, "c": 16.133}, "sites": [["W", "1a", 0, 0, 0], ["Pt", "1c", 0.5, 0.5, 0], ["Pt", "1d", 0.5, 0.5, 0.5], ["Pt", "2h", 0.5, 0.5, 0.2449], ["Pt", "4i", 0, 0.5, 0.1173], ["Pt", "4i", 0, 0.5, 0.3735], ["Sn", "1b", 0, 0, 0.5], ["Sn", "2g", 0, 0, 0.251]], "relaxed_in": "r²SCAN", "starting_structure": "a calculated one from the Alexandria database"}, "ground_state": {"method": "r²SCAN", "program": "dft", "energy_above_hull_meV_per_atom": 50}, "notes_on_the_results": {"notes": ["By their coarse meshes of k-points, the list's energies can be several meV off.", "The magnetic order is undecided, since the lowest states are too close to rank with confidence. One of them has opposed spins and no net moment, and the values are for another.", "This is the lowest state found from eight collinear starts. The list's distances and energies, per W, are from rougher runs with fewer k-points, on the structure relaxed from parallel spins. With the full k-points, and relaxed only where that promised a gain, the best other state lies 0.3 meV per W higher. The list leaves out further states, from +21 up.", "Its bands and formation energy have no values with spin–orbit coupling, since the run with it ended with other moments than the run without, which may or may not be the coupling's doing.", "The sizes of their spin moments in μB with the coupling, and in brackets without it, are: W 0.00 (0.65), net 0.00 (1.01) per formula unit.", "The ground state leaves out spin–orbit coupling, which is strong on W, and can change or remove the moments, and with them the order and any gap."]}}